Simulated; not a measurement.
{"formula": "Ta0.25V1.75O5", "space_group": "C2/c", "property": "random alloy", "of": {"alloy": "(Ta1-xVx)2O5", "x": 0.875}, "method": {"name": "r²SCAN on a special quasirandom cell of 112 atoms, at 0 K and without the entropy of mixing; the gap is HSE06's without spin–orbit coupling, self-consistent on one k-point, plus what a dense mesh adds in the end members, and with degenerate band edges averaged", "program": "The DFT code, and icet 4.0 for the arrangement", "known_error": "In our tests on 25 oxides of early transition metals to which it gave 2 to 4 eV, HSE06 missed the measured gap, mostly an edge of absorption, by 0.4 eV on average, and was usually too wide."}, "notes": ["A point with no name holds a band edge of an end member, and in the alloy may lie on a valley's slope.", "In our tests two codes' mixing energies differed by up to 1.3 meV per atom, which here would be 0.04 eV in the interaction parameter.", "The cell holds only 4 Ta atoms, so it is a rough stand-in for a random alloy, above all for the bowing.", "The formation energy is relative to bcc Ta, bcc V and O₂ molecules.", "The V₂O₅ on the hull lies 12 meV per atom below a measured form, which is in space group Pmmn (COD 2020756).", "Coordinates of k are in the reciprocal axes of the conventional cell."], "values": {"band_gap_eV": 2.85, "band_gap_with_spin_orbit_eV": 2.85, "gap_type": "indirect", "valence_top_at": "near k = (0.33, 0.02, −0.11)", "conduction_bottom_at": "near k = (0.78, 0.01, −0.27)", "least_direct_gap_eV": 3.08, "gaps_to_the_conduction_edge_at_other_points_eV": {"zone-boundary point k = (1, 0, 0)": 2.87, "near k = (0.17, 0.44, −0.08)": 3.2, "zone-boundary point k = (0.5, 0.5, 0)": 3.2}, "bowing_at_this_x_eV": 0.63, "end_members_gaps_in_this_structure_eV": {"Ta2O5": 4.73, "V2O5": 2.64}, "mixing_energy_meV_per_atom": 6.9, "interaction_parameter_eV_per_shared_site": 0.22, "formation_energy_eV_per_atom": -2.504, "density_g_per_cm3": 4.86, "volume_Å3_per_atom": 10.47, "volume_above_vegards_law_percent": 0.6}, "structure": {"cell": {"a": 11.995, "b": 4.682, "c": 5.376, "beta": 103.78}, "sites": [[{"Ta": 0.125, "V": 0.875}, "8f", 0.1412, 0.2402, 0.2436], ["O", "4e", 0, 0.1134, 0.25], ["O", "8f", 0.1096, 0.4388, 0.982], ["O", "8f", 0.2038, 0.0677, 0.6322]], "relaxed_in": "r²SCAN", "starting_structure": "one between the relaxed Ta2O5 and V2O5, both begun in the structure of Ta2O5, which is a calculated one from the Open Quantum Materials Database"}, "ground_state": {"method": "r²SCAN", "program": "dft", "energy_above_hull_meV_per_atom": 62}, "notes_on_the_results": {"notes": ["The bowing is of the gap from near k = (0.33, 0.02, −0.11) to near k = (0.78, 0.01, −0.27), which is 4.84 eV in Ta2O5 and 2.64 in V2O5.", "Among measured and predicted phases the hull is of V2O5 (P4/n) and TaVO5 (Pnma), and lies 55 meV per atom below the end members in this structure, from which the mixing energy is taken.", "The structure is the supercell's average, in Ta2O5's symmetry, and the atoms lie up to 0.16 Å from its sites. A learned potential took the relaxation's first steps, and DFT finished it."]}, "run_times": {"this_property": ["r²SCAN single point, 3 runs (14 atoms): from 3 s (48 k-points) to 30 s (240 k-points) on 4 vCPUs (Intel Xeon), summing to 59 s.", "r²SCAN relaxation (14 atoms, 60 k-points, 6 steps): 5 s on 16 vCPUs (Intel Xeon).", "r²SCAN single point with band energies, 2 runs (14 atoms, 60 k-points): 5 s (bands at 39 k-points) and 8 s (bands at 134 k-points) on 16 vCPUs (Intel Xeon).", "r²SCAN single point with band energies (14 atoms, 60 k-points, bands at 17 k-points): 3 s on one H100 GPU.", "r²SCAN+SOC single point with band energies (14 atoms, 48 k-points, bands at 12 k-points): 3 s on one H100 GPU.", "The learned potential PET-OMat, first guess at the structure, which DFT may not use (14 atoms): 11 s on 4 vCPUs (Intel Xeon).", "r²SCAN single point, 4 runs (14 atoms): from 7 s (64 k-points) to 15 s (280 k-points) on 4 vCPUs (AMD EPYC), summing to 45 s.", "r²SCAN relaxation (14 atoms, 64 k-points, 7 steps): 12 s on 4 vCPUs (AMD EPYC).", "r²SCAN relaxation (112 atoms, 2×2×2 k-mesh, 9 steps): 70 s on 16 vCPUs (AMD EPYC).", "r²SCAN single point with band energies, 2 runs: 8 s (14 atoms, 64 k-points, bands at 149 k-points) and 32 s (112 atoms, 1 k-point, bands at 9 k-points) on 16 vCPUs (AMD EPYC).", "r²SCAN single point with band energies, 4 runs (14 atoms): from 5 s (8 k-points, bands at 7 k-points) to 9 s (64 k-points, bands at 20 k-points) on 4 vCPUs (AMD EPYC), summing to 28 s.", "The learned potential PET-MAD, relaxations of the shaken end members, with the choice of their supercell (112 atoms): 50 s on 4 vCPUs (AMD EPYC).", "HSE06 single point with band energies, 4 runs (14 atoms, bands at 7 k-points): from 10 s (64 k-points) to 19 s (8 k-points) on 16 vCPUs (AMD EPYC), summing to 58 s.", "icet and the learned potential PET-MAD, search for a special quasirandom structure, and its relaxation to start DFT from (112 atoms): 97 s on 4 vCPUs (AMD EPYC).", "r²SCAN+SOC single point with band energies, 2 runs (14 atoms, 8 k-points, bands at 7 k-points): 12 to 13 s each on 4 vCPUs (AMD EPYC).", "HSE06 single point with unfolded bands (112 atoms, 1 k-point, bands at 6 k-points): 20 min on 16 vCPUs (AMD EPYC).", "Together these used 6.5 vCPU-hours and 5 s of an H100.", "Of these, the runs added for a random alloy's supercell (methods run: r²SCAN, a learned potential, HSE06, r²SCAN+SOC) used 6.5 vCPU-hours and 3 s of an H100.", "A calculation may also rest on runs that weren't added for it.", "Its runs, timed or not, include those on its pure end members."]}}